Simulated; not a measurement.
{"formula": "LaIr2P2", "space_group": "I4/mmm", "property": "Bader charges", "method": {"name": "r²SCAN, with Bader's analysis of the density", "program": "our DFT code", "known_error": "In our tests on over 100 crystals, our DFT code's and VASP's mean charges of an element differed by 0.01 e in the median, and by about 0.3 e at most, in perchlorates, where our DFT code's match a calculation with all the electrons."}, "notes": ["A Bader charge is not an oxidation state: in a salt it's usually smaller, and in an alloy it also counts how the atoms share the space.", "Our own script averages the atoms' charges, and gives any maximum of the density on a bond between two like atoms of a non-metal or metalloid to those atoms.", "Electrons between the atoms, as in an electride, count as an atom's unless the density has a maximum there.", "The values leave out spin–orbit coupling."], "caution": "The crystal's structure or ground state is in some doubt; see the notes after the results.", "values": {"mean_charges_e": {"La": 1.67, "Ir": -0.6, "P": -0.23}, "mean_basin_volumes_Å3": {"La": 19.6, "Ir": 19.5, "P": 14.9}}, "structure": {"cell": {"a": 4.375, "c": 9.238}, "sites": [["La", "2a", 0, 0, 0], ["Ir", "4e", 0, 0, 0.3517], ["P", "4d", 0, 0.5, 0.25]], "relaxed_in": "r²SCAN", "starting_structure": "a calculated one from the Alexandria database"}, "ground_state": {"method": "r²SCAN", "program": "our DFT code", "energy_above_hull_meV_per_atom": 71, "magnetic_order": "none"}, "notes_on_the_results": {"notes": ["The remaining notes are on the crystal's structure and ground state.", "The crystal lies 71 meV per atom above another structure of this formula, one from our own calculations in space group C2."]}, "run_times": {"this_property": ["Our DFT code, r²SCAN single point with Bader charges (5 atoms, 972 k-points): 7 s on 4 vCPUs (AMD EPYC)."]}}